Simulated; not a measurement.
{"step": "Si3H8* → SiH3SiH2SiH2* + H*", "covered_by": "N(CH3)2*, 5 in the cell, or 4.0 a nm²", "face": "tetragonal WSi₂(112)", "about": "Part of a network of reactions for the thermal atomic layer deposition of WSi2 on itself. The slab was cut from the crystal at rev-vdW-DF2's lattice (a = 3.226, c = 7.858 Å), and is 8.4 Å thick, with its lowest 57% of atoms held and Si outermost. In rev-vdW-DF2 it had the lowest surface energy of 19 endings of 9 low-index faces that aren't polar, each in its smallest cell, at chemical potentials midway between those of the film's equilibria with its two neighbouring solids. In rev-vdW-DF2's tests of this slab with Cl, CO and an adatom, a finer k-mesh than the energies' moved an energy of adsorption by up to 0.005 eV (0.3%), a wider cell (where the site was the same) by 0.04 eV (2.4%), and more held layers by 0.09 eV (5.5%), where the percentages are of those energies' mean size. Its outer atoms shift off their symmetric places, in patterns that lie within 0.02 eV a cell of one another. The film is taken to be this form of the crystal, though it may grow in another, or be amorphous.", "method": "Plane-wave PAW DFT in our DFT code. rev-vdW-DF2 made the structures and vibrations, from starts that learned potentials proposed, and r²SCAN+rVV10, optB88-vdW and RPBE are single points on those structures. optB88-vdW is close kin to rev-vdW-DF2, so their agreement shows little. RPBE has no dispersion, so it binds large fragments too weakly, to the slab and to each other. A star marks what is adsorbed. Energies are electronic, with no zero-point energy unless they say so. PET-MAD ran with D3 dispersion. The slab is W24Si60, with its lowest 48 atoms held, in a cell of 1.24 nm² by 30 Å, with a dipole correction. Its k-mesh is 2×2 shifted for structures and 3×3 for energies, which are extrapolated from a Gaussian smearing of 0.2 eV. Each energy had a search for lower electronic states. rev-vdW-DF2's also tested for a magnet, and the other methods have spin only where it found one. In a bond or a structure the slab's atoms are marked (s) and the layer's (l), and z is from the slab's highest atom under the layer alone. Atoms count as bonded within 1.22 times the sum of their covalent radii plus 0.1 Å, and hollows of different stacking aren't told apart. Wavenumbers are with the slab held still, so by the reduced mass the stretch of a bond to one of its atoms is too low, by up to about half where that atom is much the lighter. The layer is held still too, so the stretch of a heavy atom's bond to one of its light atoms can be several times too low. The layer's copies are spectators, and whatever the equation names is added to them. Every structure has that same count, which stay whole on the slab but are arranged anew, and its energy is taken against the layer alone, as its own search arranged it, which needn't be the lowest way. What is added can squeeze the spectators into the rest of a small cell, which can cost more than on a wide face at this coverage. Only a metal atom that is added, bare or in a complex, may bond to spectators, and not if one of its ligands is their like. Any other bond to one counts as another species, and so as another step. Whether such a layer would form, or last at a process's temperature, isn't tested here. Each reactant and product is at its lowest found, in a cell of its own with the whole layer. But Si3H8* was sought by landing the free molecule, so a lower form may lie behind a barrier. A path may pass through such a form, and the values still count from the given one.", "the_layer_alone_in_rev-vdW-DF2": {"copies_by_their_bonds": {"N to 1 Si": 5}}, "search": "The learned potential PET-MAD began 18 scans and 40 guesses with the bonds half made, tried tops in 80 further arrangements of the spectators, and refined the lowest. DFT tried 2 of its lowest paths, and a lower one may exist. Moves between sites, of the spectators too, are taken to be faster than the step.", "known_errors": ["Against 15 barriers of small molecules on Ru, Rh, Ir and NiAl, derived from measurements (three are those of functionals that match molecular beams, one of them RPBE), the mean absolute error was 0.41 eV (46% of the mean size) in rev-vdW-DF2, 0.50 (55%) in r²SCAN+rVV10, 0.35 (39%) in optB88-vdW and 0.16 (18%) in RPBE. On average rev-vdW-DF2 put the 7 from the gas 0.56 eV (77%) too low, the 5 splittings on the surface 0.29 eV (31%) too low and the 3 recombinations 0.28 eV (22%) too high. In rev-vdW-DF2, 29 differences between them of over 0.2 eV (0.87 on average) were 58% off, and 86% had the right sign. So rev-vdW-DF2 missed our pass mark (0.2 eV and 25%, with differences under 50% off and 85% right in sign). RPBE met it. Trends between faces are barely tested. No measured case had a halogen, a precursor or a large ligand, or was on Mo or a silicide.", "That check is of clean faces. Among spectators only two values were checked, water's binding among O on Ru and CO's barrier to burning among O on Rh (with 0.44 of a layer, against the measured 0.5), and the mean absolute error was 0.18 eV (20% of the mean size) in rev-vdW-DF2, 0.33 (37%) in r²SCAN+rVV10, 0.18 (21%) in optB88-vdW and 0.27 (30%) in RPBE. These are too few for a pass.", "A lower arrangement may exist. A fragment that is no step's reactant has seldom had such a start.", "Of 161 random states and tops on covered faces, a search twice as long from another seed found one lower by over 0.1 eV for 29 (18%), by 1.12 eV at most, and only a higher one for 25. It found one for 1 of the 2 that had none.", "In 14 random cases with no spin in the narrower cells, VASP's r²SCAN+rVV10 gave the saddles' heights over their two ends within 0.008 eV of this program's on average (1.0% of their mean size), and 0.04 eV at worst."], "outcome": "The top is a saddle that was converged on DFT's forces, with a negative curvature along its mode. DFT relaxations from its two sides gave the structures before and after it. Those could stop at 0.05 eV/Å, so either may be a shelf and no true minimum.", "top_above_the_reactants_eV": {"covered": {"rev-vdW-DF2": 0.74, "r²SCAN+rVV10": 0.73, "optB88-vdW": 0.81, "RPBE": 1.42, "range": "0.69 eV, 75% of their mean size (0.08 eV without RPBE)"}, "clean": {"rev-vdW-DF2": 0.26, "r²SCAN+rVV10": 0.27, "optB88-vdW": 0.35, "RPBE": 0.42}}, "top_above_the_free_molecule_eV": {"covered": {"rev-vdW-DF2": 0.31, "r²SCAN+rVV10": 0.29, "optB88-vdW": 0.21, "RPBE": 1.68, "range": "1.47 eV, 236% of their mean size (0.10 eV without RPBE)", "signs": "agree"}, "clean": {"rev-vdW-DF2": -0.28, "r²SCAN+rVV10": -0.25, "optB88-vdW": -0.28, "RPBE": 0.7}}, "top_above_the_products_eV": {"covered": {"rev-vdW-DF2": 1.36, "r²SCAN+rVV10": 1.47, "optB88-vdW": 1.4, "RPBE": 1.4, "range": "0.11 eV, 8% of their mean size (0.11 eV without RPBE)"}, "clean": {"rev-vdW-DF2": 1.52, "r²SCAN+rVV10": 1.72, "optB88-vdW": 1.59, "RPBE": 1.65}}, "reaction_energy_eV": {"covered": {"rev-vdW-DF2": -0.62, "r²SCAN+rVV10": -0.73, "optB88-vdW": -0.6, "RPBE": 0.02, "range": "0.75 eV, 152% of their mean size (0.13 eV without RPBE)", "signs": "too near zero to tell"}, "clean": {"rev-vdW-DF2": -1.26, "r²SCAN+rVV10": -1.45, "optB88-vdW": -1.23, "RPBE": -1.23}}, "rise_of_the_top_from_the_clean_face_eV": {"rev-vdW-DF2": 0.6, "r²SCAN+rVV10": 0.54, "optB88-vdW": 0.49, "RPBE": 0.98, "range": "0.49 eV, 75% of their mean size (0.11 eV without RPBE)", "signs": "agree"}, "rates": {"about": "By transition-state theory, at kT/h over the highest in free energy of the top and the two sides, with no tunnelling, diffusion or count of equivalent paths. Where two fragments meet, a constant is per site, and is to be multiplied by both coverages. The adsorbate's atoms vibrate harmonically on a rigid slab, with imaginary modes and those under 50 cm⁻¹ raised to that, which understates the entropy of what is loosely bound. They leave out the layer's own vibrations and the entropy of its arrangements.", "°C": [200, 300, 400], "forward": {"rev-vdW-DF2_zero_point_change_to_the_top_eV": -0.07, "rev-vdW-DF2_prefactor_over_the_top_at_300_°C_per_s": "3.1e+11", "log10_rate_constant_per_s": {"rev-vdW-DF2": [4.3, 5.5, 6.4], "r²SCAN+rVV10": [4.4, 5.7, 6.5], "optB88-vdW": [3.6, 5.0, 6.0], "RPBE": [-2.9, -0.4, 1.4], "range": [7.3, 6.1, 5.1], "range_without_RPBE": [0.8, 0.7, 0.5]}}, "backward": {"rev-vdW-DF2_zero_point_change_to_the_top_eV": -0.08, "rev-vdW-DF2_prefactor_over_the_top_at_300_°C_per_s": "8.9e+12", "log10_rate_constant_per_s": {"rev-vdW-DF2": [-0.8, 1.7, 3.4], "r²SCAN+rVV10": [-1.9, 0.7, 2.6], "optB88-vdW": [-1.2, 1.3, 3.1], "RPBE": [-1.2, 1.3, 3.1], "range": [1.1, 1.0, 0.8], "range_without_RPBE": [1.1, 1.0, 0.8]}}, "from_the_gas": {"about": "Of an ideal gas that is trapped at every collision, and then either leaves or takes this step, on 15 sites a nm². It assumes a free way to where the path begins, which may be a ready hole in the layer, so the real chance may be orders of magnitude lower.", "collisions_per_site_and_s_at_10_Pa": [8400.0, 7600.0, 7000.0], "log10_chance_per_collision_if_the_way_in_is_free": {"rev-vdW-DF2": [-8.3, -7.7, -7.2], "r²SCAN+rVV10": [-8.0, -7.4, -7.0], "optB88-vdW": [-7.2, -6.7, -6.4], "RPBE": [-22.8, -19.6, -17.4], "range": [15.6, 12.9, 11.0], "range_without_RPBE": [1.1, 1.0, 0.8]}}}, "in_rev-vdW-DF2": {"apart": {"Si3H8*": "it lies clear of the slab", "H*": "H to 1 Si", "SiH3SiH2SiH2*": "Si to 1 Si"}, "along_the_path": {"before": {"eV_against_the_top_on_the_structures_mesh": -0.59, "parting_Si1–H3_Å": 1.5, "bonded": "it lies clear of the slab"}, "top": {"eV_against_the_top_on_the_structures_mesh": 0.0, "parting_Si1–H3_Å": 1.65, "bonded": "H to 1 Si"}, "after": {"eV_against_the_top_on_the_structures_mesh": -0.85, "parting_Si1–H3_Å": 2.74, "bonded": "Si to 1 Si; H to 1 Si"}}, "at_the_top": {"bonds_to_the_slab_Å": {"H3–Si(s)": [1.85]}, "own_bonds_Å": {"Si1–H2": 1.5, "Si1–H3": 1.65, "Si1–H4": 1.51, "Si1–Si5": 2.36, "Si5–H6": 1.49, "Si5–H7": 1.5, "Si5–Si8": 2.35, "Si8–H9": 1.5, "Si8–H10": 1.5, "Si8–H11": 1.5}, "bader_charge_e": -0.25, "bader_charges_e": {"Si1": 1.63, "Si5": 1.26, "Si8": 1.89}, "work_function_eV": {"the_layer_alone": 3.69, "with_it": 4.04}, "wavenumbers_cm-1": "229i 32 45 85 92 105 120 167 299 358 379 417 443 466 524 580 664 672 734 820 851 887 905 917 920 1157 2061 2127 2130 2137 2141 2148 2158", "to_the_nearest_spectators_Å": ["H4–H(l) 2.39", "Si1–H(l) 2.78", "Si1–H(l) 3.16"], "structure_Å": "Si1 0.00 0.00 2.41; H2 0.49 1.41 2.60; H3 -0.59 0.08 0.88; H4 -1.38 -0.03 3.02; Si5 1.13 -1.19 4.11; H6 2.62 -1.07 4.07; H7 0.81 -2.65 4.13; Si8 0.33 -0.21 6.09; H9 0.94 -0.78 7.33; H10 0.61 1.26 6.06; H11 -1.15 -0.40 6.17; Si(s) -1.55 -0.33 -0.66; H(l) -3.40 -0.27 1.76; H(l) 2.56 0.96 1.87; H(l) -1.60 -2.63 3.12"}}, "notes": ["In RPBE the reactant lies above the free molecule at this structure, so barriers and rates from that state mean little there."], "run_times": ["a search for a fragment's layers with the learned potential PET-MAD (165 atoms): 5,395 s on 16 vCPUs (AMD EPYC).", "anneals by molecular dynamics, and relaxations with a learned potential, and not DFT (129 atoms): 86 s on one shared H100.", "relaxations with a learned potential, and not DFT (129 atoms): 1 s on one shared H100.", "rev-vdW-DF2 relaxation of a slab in our DFT code, 5 runs (129 atoms): 134 to 363 s each on 16 vCPUs (AMD EPYC).", "rev-vdW-DF2 single point on a slab in our DFT code, with a search for lower electronic states, 4 runs (129 to 140 atoms): 27 to 769 s each on 16 vCPUs (AMD EPYC, Intel Xeon).", "a search for a fragment's poses with the learned potential PET-MAD (95 atoms): 637 s on 16 vCPUs (AMD EPYC).", "a search for a step's saddles with the learned potential PET-MAD, 2 runs (95 to 140 atoms): 1,404 to 2,475 s each on 16 vCPUs (AMD EPYC, Intel Xeon).", "a search for a fragment's poses among spectators with the learned potential PET-MAD (140 atoms): 1,059 s on 16 vCPUs (AMD EPYC).", "rev-vdW-DF2 search for a saddle and its ends in our DFT code, with the learned potential PET-MAD choosing the steps (140 atoms): 881 s on 16 vCPUs (AMD EPYC).", "r²SCAN+rVV10 single point on a slab in our DFT code, with a search for lower electronic states, 2 runs (129 to 140 atoms): 130 to 366 s each on 16 vCPUs (AMD EPYC, Intel Xeon).", "optB88-vdW single point on a slab in our DFT code, with a search for lower electronic states, 2 runs (129 to 140 atoms): 58 to 66 s each on 16 vCPUs (AMD EPYC).", "RPBE single point on a slab in our DFT code, with a search for lower electronic states, 2 runs (129 to 140 atoms): 37 to 61 s each on 16 vCPUs (AMD EPYC, Intel Xeon).", "rev-vdW-DF2 force constants of an adsorbate by finite differences in our DFT code, 2 runs (140 atoms): 618 to 1,578 s each on 16 vCPUs (Intel Xeon)."]}